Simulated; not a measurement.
{"material": "amorphous SiO₂/largely crystalline HfO₂ with an oxide layer of 75% Ac and 25% Sr", "family": "dipole layers between amorphous silica and largely crystalline hafnia", "design": {"dopant": "Ac", "codopant": "Sr", "share": 25}, "added_cations_1e14_per_cm2": {"Ac": 5.44, "Sr": 1.81}, "method": "Learned potentials made this structure. NEP89 quenched the two films, and PET-MAD relaxed them, and then, with every mass set to 25 u, melted the middle of the stack at 5000 K, held it at 3200 K for 4.5 ps, cooled it to 1400 K in 9 ps and then to 100 K, and relaxed it. r²SCAN at 500 eV (PAW, Γ point, dipole correction) then relaxed it for up to 12 steps, towards 0.12 eV/Å. Atoms tagged 0 stayed where the potentials put them, and those tagged 2 moved as one body. The undoped stacks' and crystalline oxides' values were calculated beforehand in the DFT code, with the same PAW files. A threshold shift is the vacuum step of a blank, which is the same stack with a layer of HfO₂, less this stack's.", "check_against_measurements": "This method missed its check: for six elements, differences between mean shifts were 0.32 V off, where 0.25 was allowed and predicting no change gives 0.44. That supports a large change's direction, and not its size. The other quantities are unchecked. No measured shift was compared for Ac. Measured with Sr alone, in other stacks: the most negative of five caps of unknown dose (Kirsch et al., Applied Physics Letters, 2008), whose shifts were 0.25 to 0.6 V in size (Sivasubramani et al., VLSI Symposium 2007).", "limits": "There is no silicon channel, gate metal or fixed charge, and the layer was put at the interface by hand. The potentials have no explicit long-range electrostatics. PET-MAD's energies favour large dipoles more than r²SCAN's do, so it probably exaggerates differences between layers. The slab's free faces can set its gap. The melt's height is fixed by an assumed volume for each oxide, which the added thickness mostly repeats.", "note": "This is one small glass. Its step scatters from glass to glass by 0.6 to 1.2 V, depending on the layer, so only the mean of many is a prediction. A state's shares are as the DFT code divides it among the atoms, and another division would give other shares.", "zero_of_the_shifts": "The blank only adds HfO₂ to HfO₂, which should shift nothing, yet its vacuum step lies 0.26 ± 0.05 V from that of the stack with no layer, for an unknown cause. So the zero of these shifts is unsure by about that much, and those from the blank were mostly more negative than the measured ones.", "threshold_shift_of_all_cells_V": {"mean": -0.721, "standard_error": 0.079, "cells": 128, "mean_from_the_stack_with_no_layer": -0.456}, "r2SCAN": {"vacuum_step_hafnia_less_silica_eV": -0.905, "slab_gap_eV": 4.085, "highest_filled_state_shares": {"O": 0.93, "Si": 0.0, "Hf": 0.05, "Ac": 0.02, "Sr": 0.0}, "lowest_empty_state_shares": {"O": 0.43, "Si": 0.01, "Hf": 0.55, "Ac": 0.01, "Sr": 0.0}, "threshold_shift_V": -0.619, "largest_force_left_eV_per_angstrom": 0.11, "dopants": {"Ac": {"effective_coordination_number": 5.87, "oxygen_bond_angstrom": 2.544, "share_of_its_oxygens_on_Si": 0.38, "share_of_its_oxygens_on_Hf": 0.58}, "Sr": {"effective_coordination_number": 4.5, "oxygen_bond_angstrom": 2.524, "share_of_its_oxygens_on_Si": 0.73, "share_of_its_oxygens_on_Hf": 0.64}}, "Si_O_Si_bridges": 40, "oxygens_on_one_Si": 16, "O_O_bonds": 0}, "structure_from_the_learned_potentials": {"cell_angstrom": [10.5, 10.5, 30.0], "elements": "O Si Si O O O Si O O O O Si O Si Si O Si Si O O O Si Si O O O O O O O O O Si O O O Si Si O O O Si O O O O Si O Si O Si O O O O Si O O Si Si O O Si Si O O Si O Si O O O Hf O O Hf O O Hf O O O Hf Hf Hf O O Hf O O Hf O O Hf O O O Hf O O O O O O Hf Hf O O O O O O O O O O O Hf Hf O O O O O O Hf Hf O O Hf O O Hf Hf Hf O O O O Hf O Hf Hf Hf Ac O Sr Ac Sr O O O Ac Ac Ac O O O O O Ac O O", "tags": "1101111001111010111110111011011110010100000000110000011001111100100100001221221122211221221112221111111221112112122212211121221222112222211112211111111111111111111", "positions_angstrom": [[1.453, 2.39, 9.689], [1.78, 8.608, 9.607], [0.545, 3.571, 8.959], [9.471, 2.428, 12.863], [10.272, 4.385, 10.115], [5.284, 2.392, 9.959], [4.906, 1.658, 11.383], [4.433, 6.752, 5.372], [5.133, 9.379, 5.868], [8.053, 9.346, 10.333], [4.832, 5.448, 9.625], [9.714, 4.006, 13.106], [9.006, 4.536, 14.491], [8.955, 9.348, 7.008], [5.897, 2.405, 14.336], [5.259, 4.156, 5.428], [8.804, 6.217, 14.58], [5.966, 10.365, 15.578], [7.282, 6.632, 14.25], [5.518, 0.225, 10.821], [8.782, 4.891, 12.052], [8.358, 6.497, 8.262], [9.977, 1.065, 12.129], [3.044, 7.728, 17.801], [3.312, 1.656, 11.471], [4.256, 7.725, 7.809], [8.786, 6.439, 9.846], [0.757, 4.366, 13.066], [6.817, 6.023, 8.186], [1.014, 3.477, 17.469], [9.167, 6.362, 16.161], [5.045, 9.207, 16.24], [5.95, 0.966, 9.377], [9.848, 2.943, 7.985], [9.446, 10.3, 8.222], [0.959, 0.698, 18.665], [4.066, 5.213, 5.806], [1.983, 1.152, 10.677], [5.896, 3.523, 7.838], [5.955, 1.586, 5.913], [10.474, 4.151, 5.695], [6.244, 3.152, 6.292], [1.408, 8.662, 8.046], [2.59, 8.597, 5.805], [10.284, 9.016, 6.083], [8.441, 7.936, 7.582], [8.743, 4.919, 10.453], [9.559, 1.017, 10.59], [6.064, 0.06, 6.526], [7.864, 3.404, 6.106], [1.165, 8.214, 6.512], [2.559, 4.74, 5.358], [1.379, 4.453, 7.862], [7.506, 1.206, 9.156], [1.082, 0.997, 12.037], [1.242, 4.994, 6.31], [0.971, 6.608, 6.341], [2.755, 7.057, 9.638], [2.262, 4.56, 17.516], [8.632, 0.104, 9.601], [6.916, 9.819, 14.402], [7.365, 4.251, 9.921], [9.262, 3.897, 6.77], [3.867, 6.323, 8.599], [2.244, 10.195, 9.944], [5.434, 0.229, 8.026], [4.122, 8.143, 6.211], [2.824, 7.024, 13.919], [6.134, 4.733, 8.9], [9.126, 5.378, 7.412], [7.634, 10.082, 6.369], [3.843, 5.244, 7.405], [3.623, 9.656, 17.617], [5.549, 7.706, 22.825], [5.548, 10.429, 22.632], [0.112, 10.052, 17.284], [9.048, 7.705, 22.824], [7.3, 5.219, 24.586], [8.682, 0.433, 14.951], [2.392, 5.327, 16.112], [9.051, 10.428, 22.632], [0.298, 2.778, 24.636], [9.049, 3.926, 24.213], [0.146, 2.565, 19.12], [9.166, 5.828, 20.461], [3.798, 5.22, 24.586], [9.047, 2.455, 22.824], [1.896, 7.638, 19.569], [3.798, 8.028, 24.638], [7.298, 2.778, 24.642], [7.284, 1.097, 18.665], [0.79, 9.182, 20.537], [9.971, 6.974, 13.706], [9.05, 9.175, 24.215], [0.299, 8.027, 24.638], [0.3, 10.47, 24.589], [0.588, 6.501, 20.928], [2.112, 4.631, 20.657], [1.917, 5.534, 18.799], [8.923, 10.209, 18.68], [8.898, 7.892, 20.025], [7.309, 6.169, 21.093], [1.963, 9.802, 16.362], [0.298, 5.22, 24.586], [2.049, 3.925, 24.213], [9.344, 9.696, 20.617], [4.025, 3.999, 20.414], [9.267, 9.234, 15.963], [7.298, 10.468, 24.589], [3.308, 1.166, 17.738], [3.923, 1.059, 20.935], [9.05, 5.179, 22.629], [5.502, 3.853, 14.915], [2.05, 10.428, 22.632], [5.549, 5.18, 22.63], [5.549, 2.454, 22.826], [5.922, 8.275, 19.576], [5.549, 3.926, 24.213], [7.298, 6.59, 23.113], [6.172, 2.84, 18.652], [0.0, 4.098, 20.363], [2.095, 2.589, 19.911], [2.049, 2.454, 22.824], [7.26, 0.357, 20.625], [3.799, 2.778, 24.639], [3.798, 1.339, 23.114], [4.197, 2.377, 19.107], [7.299, 8.027, 24.64], [2.048, 5.179, 22.63], [2.049, 9.175, 24.214], [0.06, 1.172, 20.971], [3.323, 6.577, 20.787], [0.298, 6.59, 23.112], [5.55, 9.176, 24.215], [0.297, 1.339, 23.113], [2.048, 7.706, 22.822], [3.799, 10.469, 24.59], [5.558, 2.244, 12.738], [8.79, 2.427, 18.341], [1.957, 0.43, 20.481], [3.229, 9.381, 19.74], [7.298, 1.34, 23.115], [3.798, 6.59, 23.112], [5.344, 9.846, 20.539], [4.881, 6.185, 15.218], [0.424, 8.153, 18.027], [8.114, 8.392, 12.387], [7.93, 7.842, 17.738], [2.142, 1.873, 15.787], [5.044, 1.162, 15.094], [7.089, 0.354, 16.718], [9.387, 10.422, 13.12], [1.153, 7.328, 15.747], [1.604, 6.344, 12.082], [5.447, 5.817, 19.708], [8.446, 5.479, 18.681], [10.246, 1.161, 15.957], [6.176, 6.028, 17.167], [5.343, 0.328, 18.805], [0.811, 8.174, 10.791], [7.763, 4.114, 16.83], [3.683, 3.825, 17.725], [7.441, 2.112, 14.754]]}, "structure_after_r2SCAN": {"cell_angstrom": [10.5, 10.5, 30.0], "elements": "O Si Si O O O Si O O O O Si O Si Si O Si Si O O O Si Si O O O O O O O O O Si O O O Si Si O O O Si O O O O Si O Si O Si O O O O Si O O Si Si O O Si Si O O Si O Si O O O Hf O O Hf O O Hf O O O Hf Hf Hf O O Hf O O Hf O O Hf O O O Hf O O O O O O Hf Hf O O O O O O O O O O O Hf Hf O O O O O O Hf Hf O O Hf O O Hf Hf Hf O O O O Hf O Hf Hf Hf Ac O Sr Ac Sr O O O Ac Ac Ac O O O O O Ac O O", "tags": "1101111001111010111110111011011110010100000000110000011001111100100100001221221122211221221112221111111221112112122212211121221222112222211112211111111111111111111", "positions_angstrom": [[1.427, 2.367, 9.668], [1.784, 8.606, 9.6], [0.545, 3.571, 8.959], [9.417, 2.325, 12.941], [10.283, 4.406, 10.096], [5.221, 2.392, 9.919], [4.843, 1.678, 11.355], [4.433, 6.752, 5.372], [5.133, 9.379, 5.868], [7.965, 9.365, 10.262], [4.839, 5.454, 9.618], [9.645, 3.927, 13.13], [8.871, 4.524, 14.439], [8.955, 9.348, 7.008], [5.738, 2.461, 14.288], [5.259, 4.156, 5.428], [8.625, 6.211, 14.462], [5.789, 10.4, 15.447], [7.111, 6.613, 14.091], [5.499, 0.25, 10.824], [8.746, 4.758, 12.012], [8.358, 6.497, 8.262], [9.915, 0.999, 12.12], [2.87, 7.75, 17.699], [3.253, 1.658, 11.456], [4.256, 7.725, 7.809], [8.77, 6.417, 9.847], [0.688, 4.261, 13.086], [6.817, 6.023, 8.186], [0.785, 3.533, 17.346], [8.968, 6.408, 16.037], [4.86, 9.243, 16.094], [5.931, 0.976, 9.377], [9.848, 2.943, 7.985], [9.446, 10.3, 8.222], [0.675, 0.767, 18.557], [4.066, 5.213, 5.806], [1.947, 1.12, 10.657], [5.896, 3.523, 7.838], [5.955, 1.586, 5.913], [10.474, 4.151, 5.695], [6.244, 3.152, 6.292], [1.408, 8.662, 8.046], [2.59, 8.597, 5.805], [10.284, 9.016, 6.083], [8.441, 7.936, 7.582], [8.735, 4.888, 10.433], [9.473, 1.045, 10.586], [6.064, 0.06, 6.526], [7.864, 3.404, 6.106], [1.165, 8.214, 6.512], [2.559, 4.74, 5.358], [1.379, 4.453, 7.862], [7.478, 1.238, 9.109], [1.017, 0.915, 11.987], [1.242, 4.994, 6.31], [0.971, 6.608, 6.341], [2.745, 7.061, 9.618], [2.038, 4.6, 17.398], [8.588, 0.123, 9.573], [6.731, 9.908, 14.237], [7.358, 4.226, 9.895], [9.262, 3.897, 6.77], [3.867, 6.323, 8.599], [2.284, 10.189, 9.914], [5.434, 0.229, 8.026], [4.122, 8.143, 6.211], [2.627, 7.081, 13.822], [6.134, 4.733, 8.9], [9.126, 5.378, 7.412], [7.634, 10.082, 6.369], [3.843, 5.244, 7.405], [3.451, 9.664, 17.518], [5.311, 7.715, 22.71], [5.309, 10.439, 22.517], [-0.086, 10.086, 17.178], [8.81, 7.715, 22.709], [7.062, 5.229, 24.472], [8.53, 0.492, 14.849], [2.207, 5.373, 16.007], [8.813, 10.438, 22.518], [0.06, 2.788, 24.522], [8.81, 3.936, 24.099], [-0.092, 2.642, 18.979], [8.937, 5.891, 20.34], [3.559, 5.23, 24.472], [8.808, 2.464, 22.709], [1.673, 7.686, 19.458], [3.559, 8.038, 24.524], [7.06, 2.787, 24.527], [7.064, 1.136, 18.546], [0.569, 9.238, 20.421], [9.774, 6.952, 13.559], [8.812, 9.185, 24.1], [0.061, 8.037, 24.523], [0.061, 10.48, 24.474], [0.376, 6.539, 20.814], [1.875, 4.669, 20.541], [1.71, 5.574, 18.681], [8.689, 10.237, 18.564], [8.689, 7.942, 19.939], [7.09, 6.203, 20.997], [1.779, 9.842, 16.287], [0.059, 5.23, 24.472], [1.811, 3.935, 24.098], [9.124, 9.755, 20.484], [3.781, 4.018, 20.317], [9.072, 9.286, 15.846], [7.06, 10.478, 24.474], [3.048, 1.158, 17.722], [3.692, 1.096, 20.823], [8.812, 5.189, 22.514], [5.303, 3.886, 14.869], [1.811, 10.438, 22.517], [5.311, 5.189, 22.516], [5.311, 2.464, 22.711], [5.694, 8.324, 19.481], [5.311, 3.936, 24.099], [7.06, 6.6, 22.998], [5.939, 2.87, 18.554], [-0.227, 4.148, 20.248], [1.845, 2.627, 19.811], [1.811, 2.464, 22.709], [7.031, 0.43, 20.528], [3.56, 2.788, 24.525], [3.56, 1.349, 23.0], [3.982, 2.419, 19.009], [7.061, 8.037, 24.526], [1.809, 5.189, 22.516], [1.81, 9.185, 24.1], [-0.17, 1.204, 20.876], [3.088, 6.602, 20.701], [0.059, 6.599, 22.998], [5.311, 9.186, 24.1], [0.059, 1.349, 22.999], [1.81, 7.716, 22.707], [3.56, 10.479, 24.475], [5.48, 2.326, 12.672], [8.558, 2.456, 18.222], [1.727, 0.488, 20.332], [2.999, 9.418, 19.632], [7.059, 1.35, 23.0], [3.56, 6.6, 22.998], [5.125, 9.892, 20.42], [4.594, 6.243, 15.137], [0.224, 8.201, 17.94], [7.807, 8.454, 12.387], [7.709, 7.88, 17.624], [1.985, 1.914, 15.72], [4.862, 1.204, 14.986], [6.903, 0.378, 16.588], [9.29, 10.34, 13.055], [0.951, 7.39, 15.643], [1.357, 6.335, 12.041], [5.224, 5.843, 19.587], [8.225, 5.532, 18.584], [10.088, 1.195, 15.848], [5.943, 6.098, 17.082], [5.14, 0.337, 18.674], [0.748, 8.236, 10.725], [7.499, 4.176, 16.713], [3.431, 3.814, 17.612], [7.28, 2.174, 14.698]]}, "run_times": ["melt and quench of 2 cells with the learned potential PET-MAD, 64 runs (163 atoms): 2,123 to 6,211 s each on 4 vCPUs (AMD EPYC, Intel Xeon).", "r²SCAN relaxation, 128 runs (163 atoms): 343 to 2,501 s each on 16 vCPUs (AMD EPYC, Intel Xeon).", "HSE06 single point, 4 runs (163 atoms): 776 to 2,224 s each on 16 vCPUs (AMD EPYC, Intel Xeon)."]}